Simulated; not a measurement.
{"material": "amorphous SiO₂/largely crystalline HfO₂ with an oxide layer of 75% Sn and 25% La", "family": "dipole layers between amorphous silica and largely crystalline hafnia", "design": {"dopant": "Sn", "codopant": "La", "share": 25}, "added_cations_1e14_per_cm2": {"La": 1.81, "Sn": 5.44}, "method": "Learned potentials made this structure. NEP89 quenched the two films, and PET-MAD relaxed them, and then, with every mass set to 25 u, melted the middle of the stack at 5000 K, held it at 3200 K for 4.5 ps, cooled it to 1400 K in 9 ps and then to 100 K, and relaxed it. r²SCAN at 500 eV (PAW, Γ point, dipole correction) then relaxed it for up to 12 steps, towards 0.12 eV/Å. Atoms tagged 0 stayed where the potentials put them, and those tagged 2 moved as one body. The undoped stacks' and crystalline oxides' values were calculated beforehand in the DFT code, with the same PAW files. A threshold shift is the vacuum step of a blank, which is the same stack with a layer of HfO₂, less this stack's.", "check_against_measurements": "This method missed its check: for six elements, differences between mean shifts were 0.32 V off, where 0.25 was allowed and predicting no change gives 0.44. That supports a large change's direction, and not its size. The other quantities are unchecked. No measured shift was compared for Sn.", "limits": "There is no silicon channel, gate metal or fixed charge, and the layer was put at the interface by hand. The potentials have no explicit long-range electrostatics. PET-MAD's energies favour large dipoles more than r²SCAN's do, so it probably exaggerates differences between layers. The slab's free faces can set its gap. The melt's height is fixed by an assumed volume for each oxide, which the added thickness mostly repeats.", "note": "This is one small glass. Its step scatters from glass to glass by 0.6 to 1.2 V, depending on the layer, so only the mean of many is a prediction. A state's shares are as the DFT code divides it among the atoms, and another division would give other shares.", "zero_of_the_shifts": "The blank only adds HfO₂ to HfO₂, which should shift nothing, yet its vacuum step lies 0.26 ± 0.05 V from that of the stack with no layer, for an unknown cause. So the zero of these shifts is unsure by about that much, and those from the blank were mostly more negative than the measured ones. This layer's mean shift is negative from the blank and positive from the stack with no layer, so the calculation doesn't show which way it moves a threshold.", "threshold_shift_of_all_cells_V": {"mean": -0.218, "standard_error": 0.074, "cells": 124, "mean_from_the_stack_with_no_layer": 0.048}, "r2SCAN": {"vacuum_step_hafnia_less_silica_eV": -0.426, "slab_gap_eV": 3.685, "highest_filled_state_shares": {"O": 0.95, "Si": 0.02, "Hf": 0.01, "Sn": 0.01, "La": 0.0}, "lowest_empty_state_shares": {"O": 0.62, "Si": 0.1, "Hf": 0.02, "Sn": 0.25, "La": 0.02}, "threshold_shift_V": -0.341, "largest_force_left_eV_per_angstrom": 0.818, "dopants": {"La": {"effective_coordination_number": 5.2, "oxygen_bond_angstrom": 2.393, "share_of_its_oxygens_on_Si": 0.33, "share_of_its_oxygens_on_Hf": 0.58}, "Sn": {"effective_coordination_number": 5.67, "oxygen_bond_angstrom": 2.058, "share_of_its_oxygens_on_Si": 0.41, "share_of_its_oxygens_on_Hf": 0.62}}, "Si_O_Si_bridges": 39, "oxygens_on_one_Si": 18, "O_O_bonds": 0}, "structure_from_the_learned_potentials": {"cell_angstrom": [10.5, 10.5, 30.0], "elements": "O Si Si O O Si Si O O Si O O O O O O Si Si O O O O O Si O O O O O Si O O Si Si Si O O O O O Si O Si O O Si O Si O O O O O O Si Si Si O Si O Si O O O O O Si Si Si O O O O O Hf O O O O O Hf O Hf O Hf O O O O Hf O O O O O Hf O Hf Hf O Hf O O Hf Hf O O O O Hf O O Hf O O Hf Hf O Hf Hf O Hf Hf O O O Hf O O O O Hf O Hf O O Hf Hf O O O O O O O Sn Sn O Sn O Sn La O O O Sn O O La O O O Sn O O O O", "tags": "10001001011011011111001100001111101001110010110010011001110010110010011122221221212122121122222112222121121211221221121211111121211221122211111111111111111111111111111", "positions_angstrom": [[1.089, 2.315, 10.86], [0.858, 0.258, 6.867], [0.683, 7.931, 6.519], [0.767, 7.976, 8.149], [6.888, 1.429, 10.327], [5.648, 7.048, 6.773], [1.409, 3.101, 6.932], [4.837, 5.164, 13.752], [6.904, 7.275, 5.721], [5.696, 2.941, 16.361], [9.59, 8.335, 14.069], [8.52, 2.298, 8.394], [5.264, 4.471, 16.747], [5.286, 0.4, 12.034], [2.857, 6.079, 8.238], [1.224, 8.306, 12.698], [9.677, 6.833, 10.158], [4.363, 2.004, 11.82], [1.965, 6.282, 15.121], [2.017, 9.245, 10.396], [10.346, 3.455, 6.674], [1.143, 9.414, 5.985], [2.781, 3.802, 15.537], [6.67, 10.486, 11.017], [4.306, 6.373, 6.117], [8.108, 4.556, 7.173], [7.948, 8.412, 7.806], [8.141, 2.042, 5.921], [9.34, 1.672, 15.257], [7.825, 2.65, 9.832], [2.225, 9.037, 16.057], [0.581, 6.059, 9.866], [5.862, 3.948, 13.474], [8.178, 8.204, 6.185], [6.32, 7.84, 15.155], [1.36, 10.481, 8.39], [1.685, 6.778, 5.991], [3.663, 2.069, 10.346], [6.264, 9.48, 9.794], [7.752, 9.768, 11.907], [8.206, 0.493, 6.475], [6.148, 6.028, 7.922], [0.171, 2.343, 14.73], [6.993, 0.261, 7.57], [10.009, 8.592, 10.06], [2.475, 8.31, 11.66], [1.627, 2.932, 8.519], [8.802, 3.104, 6.998], [10.194, 0.398, 11.853], [5.395, 8.51, 7.503], [6.852, 3.969, 9.424], [8.999, 2.756, 10.969], [4.859, 7.309, 15.712], [9.749, 0.4, 6.989], [2.838, 5.842, 6.644], [2.278, 2.909, 10.001], [4.726, 9.79, 13.371], [7.425, 4.204, 13.502], [6.639, 9.308, 8.238], [1.596, 1.596, 6.299], [10.278, 1.994, 11.716], [2.412, 4.269, 6.359], [2.846, 6.926, 10.877], [3.223, 2.047, 12.921], [9.667, 7.594, 5.995], [8.064, 9.692, 5.48], [2.228, 5.908, 9.775], [0.899, 9.18, 9.24], [7.376, 5.182, 8.49], [8.497, 6.126, 9.286], [0.073, 2.714, 13.152], [2.637, 4.451, 10.319], [4.508, 6.606, 22.709], [4.178, 8.355, 24.52], [3.029, 10.106, 24.094], [6.987, 4.856, 24.473], [0.534, 4.933, 20.893], [9.431, 8.358, 24.517], [7.029, 10.109, 22.514], [7.195, 2.564, 16.62], [0.366, 1.356, 22.987], [0.553, 1.52, 20.762], [5.622, 4.855, 22.995], [0.725, 8.358, 20.972], [3.032, 3.105, 24.091], [1.734, 4.861, 24.47], [1.46, 1.398, 15.276], [7.035, 6.6, 22.512], [3.045, 1.299, 20.504], [2.013, 10.001, 20.342], [4.505, 3.106, 22.701], [4.504, 10.108, 22.709], [9.756, 6.609, 22.704], [1.733, 1.356, 24.46], [9.43, 4.861, 24.52], [4.402, 1.427, 18.995], [8.193, 1.152, 20.789], [8.285, 6.606, 24.097], [5.62, 1.358, 22.998], [9.428, 1.352, 24.515], [8.284, 3.107, 24.102], [8.347, 9.827, 18.883], [1.78, 3.11, 22.507], [1.891, 3.244, 20.228], [4.496, 4.767, 18.837], [7.036, 3.106, 22.516], [4.568, 1.812, 16.761], [9.756, 3.11, 22.712], [9.259, 4.86, 17.366], [8.754, 8.32, 17.54], [9.75, 10.106, 22.699], [6.989, 8.356, 24.466], [1.04, 5.258, 16.845], [1.78, 10.103, 22.507], [1.784, 6.605, 22.507], [7.171, 3.017, 20.385], [6.873, 6.485, 20.323], [4.174, 1.36, 24.52], [6.84, 10.157, 20.328], [3.032, 6.605, 24.095], [6.179, 8.332, 20.878], [9.085, 2.888, 16.927], [1.825, 6.742, 20.363], [8.476, 6.989, 19.087], [8.661, 2.743, 18.978], [3.053, 5.074, 20.292], [0.371, 4.86, 22.993], [5.781, 3.064, 18.899], [1.737, 8.358, 24.464], [0.563, 9.985, 18.993], [5.53, 10.198, 18.803], [8.283, 10.105, 24.096], [6.986, 1.36, 24.475], [1.221, 0.021, 17.073], [3.098, 5.783, 17.472], [4.176, 4.852, 24.514], [0.37, 8.359, 22.989], [5.618, 8.357, 22.995], [4.077, 0.143, 14.529], [5.718, 1.358, 20.813], [5.748, 4.794, 20.807], [8.206, 4.828, 20.493], [0.725, 6.484, 18.663], [10.397, 1.482, 17.64], [0.094, 3.809, 15.526], [3.414, 2.0, 14.93], [9.625, 9.031, 12.23], [5.521, 6.552, 18.837], [9.645, 0.937, 19.436], [10.179, 9.307, 16.58], [3.881, 5.512, 15.49], [4.269, 8.445, 17.782], [7.047, 8.452, 16.517], [7.252, 6.707, 14.588], [3.236, 3.1, 18.733], [0.84, 8.036, 15.055], [5.958, 8.96, 13.988], [9.253, 6.957, 11.713], [9.032, 5.693, 13.971], [5.437, 2.832, 14.686], [3.776, 8.852, 12.451], [0.79, 3.87, 18.592], [9.733, 5.168, 19.282], [5.486, 3.121, 12.086], [10.196, 6.734, 16.132], [2.925, 0.037, 18.237], [3.068, 8.292, 19.874]]}, "structure_after_r2SCAN": {"cell_angstrom": [10.5, 10.5, 30.0], "elements": "O Si Si O O Si Si O O Si O O O O O O Si Si O O O O O Si O O O O O Si O O Si Si Si O O O O O Si O Si O O Si O Si O O O O O O Si Si Si O Si O Si O O O O O Si Si Si O O O O O Hf O O O O O Hf O Hf O Hf O O O O Hf O O O O O Hf O Hf Hf O Hf O O Hf Hf O O O O Hf O O Hf O O Hf Hf O Hf Hf O Hf Hf O O O Hf O O O O Hf O Hf O O Hf Hf O O O O O O O Sn Sn O Sn O Sn La O O O Sn O O La O O O Sn O O O O", "tags": "10001001011011011111001100001111101001110010110010011001110010110010011122221221212122121122222112222121121211221221121211111121211221122211111111111111111111111111111", "positions_angstrom": [[1.059, 2.161, 10.737], [0.858, 0.258, 6.867], [0.683, 7.931, 6.519], [0.767, 7.976, 8.149], [6.798, 1.439, 10.295], [5.648, 7.048, 6.773], [1.409, 3.101, 6.932], [4.646, 5.087, 13.623], [6.904, 7.275, 5.721], [5.014, 2.865, 16.641], [9.364, 8.4, 13.881], [8.52, 2.298, 8.394], [4.639, 4.505, 16.646], [5.08, 0.444, 11.977], [2.857, 6.079, 8.238], [1.097, 8.326, 12.587], [9.653, 6.839, 10.098], [4.285, 2.083, 11.806], [1.922, 6.402, 14.612], [2.021, 9.23, 10.369], [10.346, 3.455, 6.674], [1.143, 9.414, 5.985], [2.247, 3.961, 15.387], [6.49, 10.521, 11.002], [4.306, 6.373, 6.117], [8.108, 4.556, 7.173], [7.948, 8.412, 7.806], [8.141, 2.042, 5.921], [8.785, 1.65, 14.76], [7.761, 2.633, 9.794], [1.738, 9.152, 15.85], [0.547, 6.057, 9.824], [5.617, 3.798, 13.711], [8.178, 8.204, 6.185], [6.031, 7.981, 15.068], [1.36, 10.481, 8.39], [1.685, 6.778, 5.991], [3.702, 2.153, 10.279], [6.175, 9.505, 9.762], [7.532, 9.779, 11.915], [8.206, 0.493, 6.475], [6.148, 6.028, 7.922], [-0.33, 2.35, 14.473], [6.993, 0.261, 7.57], [9.972, 8.598, 10.0], [2.41, 8.275, 11.638], [1.627, 2.932, 8.519], [8.802, 3.104, 6.998], [10.017, 0.365, 11.63], [5.395, 8.51, 7.503], [6.852, 3.969, 9.424], [8.939, 2.789, 10.89], [4.568, 7.406, 15.591], [9.749, 0.4, 6.989], [2.838, 5.842, 6.644], [2.254, 2.897, 10.0], [4.445, 9.896, 13.335], [7.136, 3.97, 14.219], [6.639, 9.308, 8.238], [1.596, 1.596, 6.299], [10.2, 1.952, 11.547], [2.412, 4.269, 6.359], [2.805, 6.909, 10.855], [3.016, 2.286, 12.742], [9.667, 7.594, 5.995], [8.064, 9.692, 5.48], [2.194, 5.896, 9.764], [0.899, 9.18, 9.24], [7.376, 5.182, 8.49], [8.496, 6.13, 9.216], [-0.044, 2.719, 12.94], [2.53, 4.443, 10.356], [3.501, 6.722, 22.315], [3.171, 8.471, 24.126], [2.022, 10.222, 23.7], [5.98, 4.972, 24.08], [-0.448, 4.983, 20.443], [8.424, 8.474, 24.123], [6.022, 10.225, 22.12], [6.439, 2.141, 16.528], [-0.641, 1.472, 22.594], [-0.39, 1.618, 20.36], [4.615, 4.971, 22.602], [-0.325, 8.462, 20.566], [2.025, 3.221, 23.698], [0.728, 4.977, 24.076], [0.94, 1.444, 15.083], [6.028, 6.716, 22.118], [2.054, 1.389, 20.259], [0.965, 10.085, 19.974], [3.498, 3.222, 22.307], [3.497, 10.224, 22.316], [8.75, 6.725, 22.31], [0.726, 1.472, 24.066], [8.423, 4.977, 24.126], [3.416, 1.449, 18.783], [7.268, 1.368, 20.405], [7.278, 6.722, 23.703], [4.614, 1.474, 22.605], [8.421, 1.468, 24.122], [7.277, 3.223, 23.708], [7.449, 10.041, 18.645], [0.773, 3.226, 22.114], [0.996, 3.389, 19.91], [3.685, 4.913, 18.62], [6.029, 3.222, 22.122], [3.69, 1.822, 16.652], [8.749, 3.226, 22.318], [8.111, 4.914, 16.82], [8.384, 8.547, 17.643], [8.743, 10.222, 22.305], [5.982, 8.472, 24.072], [0.756, 5.092, 16.44], [0.773, 10.219, 22.113], [0.778, 6.721, 22.114], [6.337, 3.163, 20.023], [6.055, 6.628, 19.985], [3.168, 1.476, 24.126], [5.918, 10.305, 19.991], [2.025, 6.721, 23.701], [5.269, 8.464, 20.496], [8.2, 2.955, 16.36], [0.782, 6.839, 19.965], [7.715, 7.094, 18.894], [7.952, 3.024, 18.609], [2.106, 5.245, 19.953], [-0.636, 4.976, 22.599], [5.018, 3.023, 18.408], [0.73, 8.474, 24.07], [-0.52, 9.999, 18.588], [4.609, 10.295, 18.488], [7.277, 10.221, 23.702], [5.979, 1.476, 24.081], [0.409, 0.061, 16.705], [2.489, 5.963, 17.226], [3.17, 4.968, 24.121], [-0.637, 8.475, 22.595], [4.611, 8.473, 22.602], [3.476, 0.219, 14.256], [4.771, 1.509, 20.452], [4.848, 4.856, 20.396], [7.32, 4.943, 20.076], [-0.245, 6.623, 18.217], [9.526, 1.563, 17.204], [-0.454, 3.778, 15.258], [2.889, 2.1, 14.755], [9.39, 9.044, 12.079], [4.725, 6.67, 18.532], [8.716, 1.168, 19.014], [9.704, 9.107, 16.241], [3.611, 5.605, 15.23], [3.432, 8.496, 17.524], [6.886, 8.401, 16.387], [6.781, 6.93, 14.166], [2.46, 3.237, 18.539], [0.671, 7.963, 14.688], [5.686, 9.303, 14.14], [9.122, 6.961, 11.606], [8.566, 5.786, 13.935], [4.845, 2.803, 14.788], [3.715, 8.797, 12.413], [0.057, 4.017, 18.111], [8.811, 5.157, 18.689], [5.525, 3.023, 12.236], [10.106, 6.444, 15.532], [1.926, 0.125, 18.064], [2.047, 8.38, 19.551]]}, "run_times": ["melt and quench of 2 cells with the learned potential PET-MAD, 64 runs (167 atoms): 2,199 to 6,487 s each on 4 vCPUs (AMD EPYC, Intel Xeon).", "r²SCAN relaxation, 127 runs (167 atoms): 126 to 1,233 s each on 16 vCPUs (AMD EPYC, Intel Xeon).", "HSE06 single point, 4 runs (167 atoms): 661 to 1,401 s each on 16 vCPUs (AMD EPYC, Intel Xeon)."]}